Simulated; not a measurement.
{"formula": "RbInNpCl6", "space_group": "P4_2nm", "property": "refractive index and optical absorption", "method": {"name": "r²SCAN+rVV10 by independent particles, moved to HSE06's gap, without excitons, local fields, phonons or spin–orbit coupling", "program": "dft", "known_error": "We have no test on magnets, and in our tests on 54 other crystals with direct gaps over 1.2 eV, it missed the refractive index measured below the gap by 3% on average."}, "notes": ["In a magnet one shift for all transitions is crude, and those within an ion's own shell, which colour many such crystals, are missing. With Np, spin–orbit coupling could lower the edge by anything from almost nothing to about 1.2 eV, and no value from this spectrum is corrected for that. If p, d or f levels of Np form a band edge, spin–orbit coupling mixes them, which can brighten a weak or forbidden transition, though not one that parity forbids. r²SCAN+rVV10 misplaces the f levels of Np, so the transitions from or to them are unreliable.", "Spin–orbit coupling, which is left out, splits a partly filled f shell, and may change the gap and this spectrum markedly.", "The onsets share the error of HSE06's gap. We have no test on such magnets, and in our tests on four magnetic dioxides of actinides HSE06 missed the measured gap by 0.3 eV on average.", "Coordinates of k are in the reciprocal axes of the conventional cell.", "The remaining notes are on the crystal's structure and ground state.", "A partly filled 5f shell has several states in r²SCAN, and a calculation can end in one that is up to 0.1 eV per atom above the lowest, with another gap and another ranking of the magnetic orders.", "The ground state's moments on neptunium are the spins alone, without the orbital moments that spin–orbit coupling brings. The real moments on neptunium, and their order, may be quite different, or they may vanish.", "r²SCAN puts the filled 5f levels of neptunium too high and the empty ones too low, so the real gap may be much wider than r²SCAN's, as it was by 1.5 to 2 eV in our tests of three dioxides.", "r²SCAN+rVV10 can choose the wrong magnetic order, or give one to a crystal that really has none."], "caution": "The crystal's structure or ground state is in some doubt; see the notes after the results.", "values": {"refractive_index_at_long_wavelengths": 1.79, "electronic_permittivity": 3.22, "refractive_index_at_589_nm": 1.93, "refractive_index_at_589_nm_by_polarisation": {"across c": 1.91, "along c": 1.96}, "birefringence_at_long_wavelengths": 0.03, "birefringence_at_589_nm": 0.045, "abbe_number": null, "onset_of_direct_absorption_at_1_per_μm_eV": 2.42, "onset_above_band_gap_eV": 0.0, "onset_of_direct_absorption_at_10_per_μm_eV": 2.51, "direct_absorption_at_589_nm_per_μm": 0, "efficiency_of_an_ideal_solar_cell_0.5_μm_thick_by_direct_absorption_percent": 12.5}, "structure": {"cell": {"a": 6.918, "c": 13.577}, "sites": [["Rb", "2a", 0, 0, 0], ["In", "2a", 0, 0, 0.3319], ["Np", "2a", 0, 0, 0.6647], ["Cl", "4c", 0.1774, 0.1774, 0.5202], ["Cl", "4c", 0.188, 0.188, 0.8018], ["Cl", "4c", 0.2332, 0.2332, 0.1697]], "relaxed_in": "r²SCAN+rVV10", "starting_structure": "a calculated one from the Alexandria database"}, "ground_state": {"method": "r²SCAN+rVV10", "program": "dft", "energy_above_hull_meV_per_atom": 151, "magnetic_order": "ferromagnetic", "kind_of_order_is_decided_in_this_method": false}, "notes_on_the_results": {"notes": ["Every transition is moved up by 1.01 eV, which makes the least direct gap 2.42 eV, as in HSE06. That is also its band gap, to within 0.02 eV.", "The transition across r²SCAN+rVV10's least direct gap, at a point near k = (0.13, 0, 0), is weak: its Kane energy 2|p|²/m is 0.14 eV, as a mean over polarisations (0.02 across c and 0.39 along c). That is summed over the 2 transitions within about 0.03 eV of the lowest. The first transition at that point whose mean Kane energy is 1 eV or more lies 2.76 eV higher. But absorption is strong just above that gap, so the transition across the least direct gap doesn't describe the edge.", "The polarisations' onsets lie close together: their spread, from where one reaches 1 per μm to where all do, is 0.02 eV.", "Up to 9 eV, the mean ε₂, smoothed by 0.1 eV, has 7 peaks, of which the lowest in energy and the most prominent are 1.7 at 2.6 eV, 1.0 at 3.7 eV, 4.6 at 6.1 eV and 3.6 at 7.9 eV.", "The mean index rises by 0.2119 from 656 to 486 nm, for an Abbe number of 4.4, which doesn't count, since the crystal absorbs at or near those wavelengths.", "Sunlight (AM1.5G) offers 7.3 mA/cm² above the band gap of 2.41 eV, of which a film 500 nm thick on a mirror, with no reflection at its front, absorbs 6.5. With only the radiative loss of a perfect absorber with that gap, a film's efficiency would be 12.5%.", "The remaining notes are on the crystal's structure and ground state.", "The magnetic order is undecided, since the lowest states are too close to rank with confidence."]}, "run_times": {"this_property": ["HSE06 single point with band energies, 2 runs (18 atoms, 18 k-points, bands at 5 k-points, spin-polarised): 5.1 to 5.2 min each on 32 vCPUs (Intel Xeon).", "PBEsol+U single point, 2 runs (18 atoms, 8 k-points, spin-polarised): 34 s to 2.3 min each on 4 vCPUs (Intel Xeon).", "PBEsol+U search for the lowest filling of the orbitals (18 atoms, 8 k-points, spin-polarised, light settings): 4.9 min on 4 vCPUs (Intel Xeon).", "r²SCAN+rVV10 single point with independent-particle optics, 2 runs (18 atoms, 64 k-points, spin-polarised): 57 s (1 k-point for the optics, 55 empty bands) and 12 min (134 empty bands, k·p interpolation between the k-points) on 16 vCPUs.", "Together these used 9.5 vCPU-hours."]}}